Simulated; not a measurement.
{"material": "amorphous Nb₂O₅ on Si", "family": "amorphous insulators on silicon, germanium and other cubic channels", "design": {"channel": "Si", "host": "Nb", "guest": null, "share": 0.3, "nitrogen": 0}, "what": "one periodic stack of amorphous Nb₂O₅ and Si(001), with two interfaces", "formula": "Nb32O96Si88", "method": "A stack is periodic, with two abrupt interfaces on Si(001), and has no native oxide, interlayer, hydrogen or fixed charge. The insulator has just enough extra anions to take the electrons of the faces' cut bonds. The insulator was melted and quenched between the faces by the learned potential PET-MAD, with every mass set to 25 u, under restraints that keep the channel whole, its back bonds free of anions, the anions apart and the film unpolarised. Then r²SCAN relaxed it for up to about eight steps at one k-point, with the channel's inner planes held, and lined up the two sides by the potentials at their atoms. The insulator's edges are medians over 6 cells of the glass alone, which PET-MAD quenched and r²SCAN relaxed. They are from PBE0 with 1/ε∞ of exact exchange, in one snapshot of PET-MAD's zero-point and 300 K vibrations. The channel's edges are HSE06's at r²SCAN's lattice, with the valence edge raised as spin–orbit coupling raises r²SCAN's. The code is our DFT code, but for the channel's lattice and spin–orbit shift and the glass's ε∞, which are VASP's.", "check_against_measurements": {"summary": "This method failed its check, against internal photoemission from one group on 12 channels and photoemission from seven groups on silicon. Between channels, a change in the insulator's conduction edge over the channel's valence edge was 0.68 eV off (root mean square), where 0.5 was allowed and predicting no change gives 0.70. A change of insulator was 0.69 eV off for electrons, against 0.64, and 0.87 for holes, against 0.92. Without silica, both were about twice as far off as predicting no change. Against internal photoemission, the conduction edges of insulators other than silica lay 0.5 eV too low on silicon, on average, and 0.5 eV too high on germanium. Barriers for holes were 0.7 eV too high on average, and Al₂O₃'s and HfO₂'s on silicon 0.9 to 2.3 eV too high. Nine of the alloy channels weren't compared, SiGe among them. The channel's gap, which the barrier for electrons subtracts, is unchecked, as are the density, the permittivity and the bonds.", "properties": {}}, "caveats": ["The potential feels no long-range field, and it sets where the ions near the interface end up, and so the interface's dipole. Melting eight pairs again in r²SCAN moved their mean barriers by up to 0.7 eV, and the standard errors leave that out.", "A stack has a gap if r²SCAN gives it over 0.3 eV at its one k-point. The others are averaged in, and the mean is unsound if they are the majority.", "By our own rule, a cell is partly crystallised if its cations' strongest Bragg peak is over half a perfect crystal's. Glassy ones have 0.15 to 0.4 of it, and some lie between.", "The hybrid's gaps of these glasses can miss those of real films by about 2 eV either way. Silica's is 9.9 eV against a measured 8.9 (Afanas'ev and Stesmans, 2000)."], "this_stack": {"electron_barrier_ev": 0.322, "hole_barrier_ev": 3.829, "r2scan_gap_at_one_k_point_ev": 0.799}, "mean_of_all_stacks": {"electron_barrier_ev": null, "hole_barrier_ev": null, "percent_with_a_gap": 20.0}, "partly_crystallised": false, "strongest_bragg_peak_of_the_cations": 0.272, "mean_atom_of_the_channel_faces": {"bonds_to_insulator_anions": 2.0, "bonds_to_insulator_cations": 0.0, "bonds_along_the_face": 0.0, "share_with_under_four_bonds": 0.0}, "largest_force_left_ev_angstrom": 0.062, "quench_ps": 14.4, "structure_from_learned_potential": {"lattice_angstrom": [[10.88, 0.0, 0.0], [0.0, 10.88, 0.0], [0.0, 0.0, 36.012]], "sites_fractional": [["Si", 0.0231, 0.0064, 0.3744], ["Si", 0.2195, 0.2261, 0.376], ["Si", 0.0167, 0.5234, 0.3705], ["Si", 0.2084, 0.739, 0.3792], ["Si", 0.5079, 0.0362, 0.3798], ["Si", 0.7218, 0.2366, 0.3799], ["Si", 0.5146, 0.5159, 0.3778], ["Si", 0.7168, 0.7282, 0.3784], ["Si", 0.128, 0.3775, 0.3374], ["Si", 0.3712, 0.1315, 0.3388], ["Si", 0.1268, 0.875, 0.3349], ["Si", 0.3651, 0.6278, 0.3442], ["Si", 0.622, 0.3765, 0.3395], ["Si", 0.8706, 0.1251, 0.3435], ["Si", 0.6138, 0.8807, 0.3438], ["Si", 0.8647, 0.6302, 0.3385], ["Si", 0.9948, 0.2493, 0.303], ["Si", 0.2549, 0.0015, 0.3006], ["Si", 0.9956, 0.7494, 0.3008], ["Si", 0.255, 0.5019, 0.3019], ["Si", 0.4988, 0.2526, 0.3016], ["Si", 0.7481, 0.9982, 0.3044], ["Si", 0.4934, 0.7517, 0.3046], ["Si", 0.7486, 0.4978, 0.3015], ["Si", 0.125, 0.125, 0.2643], ["Si", 0.375, 0.375, 0.2643], ["Si", 0.125, 0.625, 0.2643], ["Si", 0.375, 0.875, 0.2643], ["Si", 0.625, 0.125, 0.2643], ["Si", 0.875, 0.375, 0.2643], ["Si", 0.625, 0.625, 0.2643], ["Si", 0.875, 0.875, 0.2643], ["Si", 0.0, 0.0, 0.2266], ["Si", 0.25, 0.25, 0.2266], ["Si", 0.0, 0.5, 0.2266], ["Si", 0.25, 0.75, 0.2266], ["Si", 0.5, 0.0, 0.2266], ["Si", 0.75, 0.25, 0.2266], ["Si", 0.5, 0.5, 0.2266], ["Si", 0.75, 0.75, 0.2266], ["Si", 0.125, 0.375, 0.1888], ["Si", 0.375, 0.125, 0.1888], ["Si", 0.125, 0.875, 0.1888], ["Si", 0.375, 0.625, 0.1888], ["Si", 0.625, 0.375, 0.1888], ["Si", 0.875, 0.125, 0.1888], ["Si", 0.625, 0.875, 0.1888], ["Si", 0.875, 0.625, 0.1888], ["Si", 0.0, 0.25, 0.1511], ["Si", 0.25, 0.0, 0.1511], ["Si", 0.0, 0.75, 0.1511], ["Si", 0.25, 0.5, 0.1511], ["Si", 0.5, 0.25, 0.1511], ["Si", 0.75, 0.0, 0.1511], ["Si", 0.5, 0.75, 0.1511], ["Si", 0.75, 0.5, 0.1511], ["Si", 0.125, 0.125, 0.1133], ["Si", 0.375, 0.375, 0.1133], ["Si", 0.125, 0.625, 0.1133], ["Si", 0.375, 0.875, 0.1133], ["Si", 0.625, 0.125, 0.1133], ["Si", 0.875, 0.375, 0.1133], ["Si", 0.625, 0.625, 0.1133], ["Si", 0.875, 0.875, 0.1133], ["Si", 0.0004, 0.9987, 0.0747], ["Si", 0.2472, 0.2541, 0.0764], ["Si", 0.9969, 0.5025, 0.0735], ["Si", 0.2456, 0.7516, 0.0743], ["Si", 0.4994, 0.0032, 0.0747], ["Si", 0.7486, 0.2518, 0.0736], ["Si", 0.4995, 0.5009, 0.0757], ["Si", 0.7488, 0.7512, 0.0748], ["Si", 0.1252, 0.3762, 0.0369], ["Si", 0.3738, 0.1338, 0.0388], ["Si", 0.1213, 0.8729, 0.0343], ["Si", 0.3688, 0.6208, 0.0384], ["Si", 0.6252, 0.3828, 0.0359], ["Si", 0.8753, 0.1238, 0.0366], ["Si", 0.6264, 0.8804, 0.0369], ["Si", 0.8694, 0.6263, 0.0347], ["Si", 0.0208, 0.2302, 0.0001], ["Si", 0.2303, 0.029, 0.0018], ["Si", 0.9727, 0.7663, 0.9955], ["Si", 0.2678, 0.4782, 0.9976], ["Si", 0.4782, 0.2787, 0.0004], ["Si", 0.7739, 0.9807, 0.9974], ["Si", 0.5098, 0.7346, 0.0039], ["Si", 0.7186, 0.531, 0.9947], ["O", 0.5511, 0.2245, 0.965], ["Nb", 0.2945, 0.1579, 0.8835], ["O", 0.9877, 0.3017, 0.4701], ["Nb", 0.7388, 0.9696, 0.615], ["O", 0.5837, 0.5381, 0.8796], ["Nb", 0.6092, 0.1775, 0.6709], ["Nb", 0.3079, 0.0107, 0.7963], ["O", 0.244, 0.1129, 0.832], ["O", 0.7382, 0.4335, 0.481], ["O", 0.0895, 0.8172, 0.723], ["Nb", 0.8882, 0.7256, 0.8508], ["O", 0.6997, 0.3099, 0.6889], ["O", 0.1861, 0.0701, 0.4695], ["O", 0.981, 0.0601, 0.7126], ["O", 0.1178, 0.4356, 0.8095], ["Nb", 0.8585, 0.3446, 0.7121], ["Nb", 0.6568, 0.2167, 0.5858], ["O", 0.2965, 0.9879, 0.8915], ["O", 0.8844, 0.9117, 0.8672], ["O", 0.3045, 0.9887, 0.9653], ["O", 0.311, 0.3236, 0.8562], ["O", 0.8292, 0.8859, 0.7282], ["O", 0.4618, 0.4551, 0.4881], ["Nb", 0.6051, 0.4426, 0.5133], ["O", 0.4621, 0.447, 0.4137], ["O", 0.6224, 0.572, 0.5474], ["O", 0.0985, 0.4483, 0.8917], ["O", 0.7928, 0.7026, 0.9005], ["O", 0.8296, 0.5658, 0.8474], ["O", 0.7584, 0.7834, 0.8165], ["Nb", 0.128, 0.7819, 0.7734], ["O", 0.9432, 0.2639, 0.6748], ["O", 0.8735, 0.8749, 0.9847], ["Nb", 0.4517, 0.6351, 0.8592], ["Nb", 0.7343, 0.6476, 0.5829], ["O", 0.0871, 0.6472, 0.3909], ["O", 0.1182, 0.2376, 0.7576], ["O", 0.6444, 0.746, 0.6881], ["O", 0.5953, 0.3003, 0.5406], ["O", 0.1225, 0.1255, 0.9892], ["O", 0.7454, 0.152, 0.6316], ["Nb", 0.9731, 0.1582, 0.5696], ["Nb", 0.8344, 0.063, 0.8539], ["O", 0.0364, 0.685, 0.88], ["Nb", 0.6144, 0.8729, 0.8044], ["O", 0.7229, 0.0479, 0.9607], ["O", 0.2227, 0.7791, 0.9279], ["O", 0.8768, 0.6405, 0.5638], ["Nb", 0.9704, 0.8817, 0.6906], ["O", 0.9716, 0.2879, 0.9606], ["Nb", 0.9426, 0.756, 0.4354], ["O", 0.2741, 0.2829, 0.4136], ["O", 0.8636, 0.2418, 0.751], ["O", 0.8093, 0.9167, 0.6607], ["O", 0.3734, 0.3768, 0.986], ["O", 0.1246, 0.1123, 0.3872], ["O", 0.622, 0.0559, 0.5778], ["O", 0.053, 0.9608, 0.6537], ["O", 0.2785, 0.8294, 0.7927], ["O", 0.2321, 0.5247, 0.4459], ["O", 0.9221, 0.7118, 0.6749], ["O", 0.4546, 0.1838, 0.8995], ["O", 0.5523, 0.2708, 0.6221], ["Nb", 0.2979, 0.214, 0.7132], ["O", 0.0059, 0.7526, 0.8077], ["O", 0.6131, 0.6357, 0.991], ["O", 0.4264, 0.0034, 0.4165], ["O", 0.35, 0.5492, 0.8235], ["O", 0.9628, 0.4231, 0.3997], ["Nb", 0.1364, 0.639, 0.9214], ["O", 0.5251, 0.7283, 0.8217], ["Nb", 0.3721, 0.8798, 0.9278], ["Nb", 0.2256, 0.4613, 0.8511], ["O", 0.0152, 0.6938, 0.9581], ["O", 0.4356, 0.7707, 0.8889], ["O", 0.7446, 0.5035, 0.951], ["O", 0.617, 0.1337, 0.391], ["O", 0.7766, 0.7741, 0.4176], ["O", 0.1166, 0.9827, 0.776], ["Nb", 0.1459, 0.4454, 0.7574], ["O", 0.2538, 0.2989, 0.4885], ["O", 0.9598, 0.8157, 0.4782], ["O", 0.2056, 0.5314, 0.9604], ["O", 0.2137, 0.0727, 0.696], ["O", 0.5946, 0.8767, 0.753], ["O", 0.9543, 0.1737, 0.8806], ["O", 0.6977, 0.015, 0.823], ["Nb", 0.7695, 0.6378, 0.6781], ["O", 0.877, 0.0082, 0.5877], ["O", 0.1863, 0.2803, 0.6751], ["O", 0.9862, 0.9067, 0.4062], ["O", 0.7674, 0.3047, 0.4179], ["O", 0.4609, 0.9713, 0.8147], ["O", 0.0113, 0.0796, 0.5242], ["O", 0.6192, 0.619, 0.389], ["O", 0.4448, 0.7839, 0.9669], ["Nb", 0.0066, 0.1159, 0.7637], ["O", 0.9236, 0.1066, 0.8099], ["O", 0.5314, 0.9642, 0.9206], ["O", 0.0081, 0.4416, 0.728], ["O", 0.9121, 0.5796, 0.4489], ["O", 0.4442, 0.2121, 0.6872], ["O", 0.2893, 0.3805, 0.7367], ["O", 0.365, 0.8833, 0.4859], ["Nb", 0.8776, 0.4093, 0.4464], ["O", 0.2868, 0.586, 0.8875], ["Nb", 0.6016, 0.1147, 0.9257], ["Nb", 0.294, 0.95, 0.4492], ["Nb", 0.7502, 0.5404, 0.8978], ["O", 0.6613, 0.0912, 0.7163], ["O", 0.0688, 0.1594, 0.6137], ["Nb", 0.1085, 0.2098, 0.4978], ["O", 0.0866, 0.2785, 0.5452], ["O", 0.5971, 0.9935, 0.6573], ["O", 0.6949, 0.8125, 0.5934], ["O", 0.3482, 0.1111, 0.7563], ["O", 0.1716, 0.6176, 0.759], ["O", 0.8297, 0.2544, 0.569], ["O", 0.8578, 0.3968, 0.8974], ["Nb", 0.0009, 0.306, 0.9089], ["Nb", 0.6784, 0.9224, 0.7067], ["O", 0.1718, 0.2224, 0.9123], ["Nb", 0.0782, 0.1454, 0.6669], ["Nb", 0.3312, 0.4041, 0.4503], ["O", 0.7395, 0.5672, 0.6305], ["O", 0.2355, 0.8148, 0.4174], ["O", 0.7141, 0.1426, 0.8876], ["O", 0.7831, 0.5157, 0.7126]]}, "structure_after_r2scan": {"lattice_angstrom": [[10.88, 0.0, 0.0], [0.0, 10.88, 0.0], [0.0, 0.0, 36.012]], "sites_fractional": [["Si", 0.0245, 0.0065, 0.3745], ["Si", 0.2199, 0.2258, 0.3762], ["Si", 0.02, 0.5215, 0.3704], ["Si", 0.2109, 0.7364, 0.3785], ["Si", 0.5128, 0.0342, 0.3793], ["Si", 0.7235, 0.2346, 0.3788], ["Si", 0.5175, 0.5165, 0.377], ["Si", 0.7182, 0.7267, 0.3788], ["Si", 0.1312, 0.3768, 0.337], ["Si", 0.3724, 0.1302, 0.3396], ["Si", 0.1274, 0.8745, 0.3352], ["Si", 0.3666, 0.6265, 0.344], ["Si", 0.6231, 0.3757, 0.3394], ["Si", 0.8719, 0.1239, 0.3435], ["Si", 0.617, 0.8791, 0.3437], ["Si", 0.8657, 0.6282, 0.3392], ["Si", 0.9956, 0.2491, 0.303], ["Si", 0.2553, 0.0014, 0.3007], ["Si", 0.9958, 0.7488, 0.3011], ["Si", 0.256, 0.5021, 0.3014], ["Si", 0.4985, 0.2519, 0.3016], ["Si", 0.7489, 0.9983, 0.304], ["Si", 0.4946, 0.7517, 0.3044], ["Si", 0.749, 0.4976, 0.3014], ["Si", 0.125, 0.125, 0.2643], ["Si", 0.375, 0.375, 0.2643], ["Si", 0.125, 0.625, 0.2643], ["Si", 0.375, 0.875, 0.2643], ["Si", 0.625, 0.125, 0.2643], ["Si", 0.875, 0.375, 0.2643], ["Si", 0.625, 0.625, 0.2643], ["Si", 0.875, 0.875, 0.2643], ["Si", 0.0, 0.0, 0.2266], ["Si", 0.25, 0.25, 0.2266], ["Si", 0.0, 0.5, 0.2266], ["Si", 0.25, 0.75, 0.2266], ["Si", 0.5, 0.0, 0.2266], ["Si", 0.75, 0.25, 0.2266], ["Si", 0.5, 0.5, 0.2266], ["Si", 0.75, 0.75, 0.2266], ["Si", 0.125, 0.375, 0.1888], ["Si", 0.375, 0.125, 0.1888], ["Si", 0.125, 0.875, 0.1888], ["Si", 0.375, 0.625, 0.1888], ["Si", 0.625, 0.375, 0.1888], ["Si", 0.875, 0.125, 0.1888], ["Si", 0.625, 0.875, 0.1888], ["Si", 0.875, 0.625, 0.1888], ["Si", 0.0, 0.25, 0.1511], ["Si", 0.25, 0.0, 0.1511], ["Si", 0.0, 0.75, 0.1511], ["Si", 0.25, 0.5, 0.1511], ["Si", 0.5, 0.25, 0.1511], ["Si", 0.75, 0.0, 0.1511], ["Si", 0.5, 0.75, 0.1511], ["Si", 0.75, 0.5, 0.1511], ["Si", 0.125, 0.125, 0.1133], ["Si", 0.375, 0.375, 0.1133], ["Si", 0.125, 0.625, 0.1133], ["Si", 0.375, 0.875, 0.1133], ["Si", 0.625, 0.125, 0.1133], ["Si", 0.875, 0.375, 0.1133], ["Si", 0.625, 0.625, 0.1133], ["Si", 0.875, 0.875, 0.1133], ["Si", 0.0034, 0.996, 0.0753], ["Si", 0.2501, 0.251, 0.0768], ["Si", 0.9996, 0.4998, 0.0744], ["Si", 0.2484, 0.7491, 0.0751], ["Si", 0.502, 0.0005, 0.0755], ["Si", 0.7514, 0.2492, 0.0745], ["Si", 0.5028, 0.4977, 0.0765], ["Si", 0.7515, 0.7485, 0.0755], ["Si", 0.1268, 0.3733, 0.0378], ["Si", 0.3784, 0.1304, 0.0395], ["Si", 0.1254, 0.8696, 0.0353], ["Si", 0.3727, 0.6184, 0.0399], ["Si", 0.6294, 0.3787, 0.037], ["Si", 0.8779, 0.1214, 0.0378], ["Si", 0.6291, 0.8773, 0.038], ["Si", 0.8738, 0.6232, 0.0359], ["Si", 0.0256, 0.2245, 0.0019], ["Si", 0.2344, 0.0252, 0.004], ["Si", 0.9769, 0.7636, 0.9977], ["Si", 0.2738, 0.4736, 0.001], ["Si", 0.4827, 0.2754, 0.0021], ["Si", 0.7788, 0.9755, 0.0002], ["Si", 0.5165, 0.7285, 0.0063], ["Si", 0.7239, 0.5271, 0.9976], ["O", 0.5549, 0.2237, 0.9658], ["Nb", 0.3053, 0.1486, 0.8838], ["O", 0.9999, 0.2941, 0.4686], ["Nb", 0.7773, 0.9677, 0.6145], ["O", 0.5926, 0.5321, 0.8843], ["Nb", 0.631, 0.1677, 0.6681], ["Nb", 0.3146, 0.9951, 0.7954], ["O", 0.2645, 0.1008, 0.8317], ["O", 0.7486, 0.4204, 0.482], ["O", 0.1103, 0.8036, 0.7238], ["Nb", 0.9026, 0.7116, 0.8533], ["O", 0.7253, 0.2978, 0.6856], ["O", 0.1935, 0.0698, 0.4663], ["O", 0.0416, 0.0582, 0.71], ["O", 0.122, 0.433, 0.8139], ["Nb", 0.8857, 0.3275, 0.7074], ["Nb", 0.6773, 0.2051, 0.5833], ["O", 0.3057, 0.98, 0.8927], ["O", 0.8961, 0.9003, 0.8697], ["O", 0.3079, 0.9843, 0.9669], ["O", 0.315, 0.3168, 0.8575], ["O", 0.8725, 0.9122, 0.7305], ["O", 0.4723, 0.4497, 0.4877], ["Nb", 0.6155, 0.4395, 0.5126], ["O", 0.4663, 0.4461, 0.4134], ["O", 0.6428, 0.5734, 0.5449], ["O", 0.1096, 0.4385, 0.8959], ["O", 0.8093, 0.6914, 0.9031], ["O", 0.8392, 0.5555, 0.8496], ["O", 0.7756, 0.7717, 0.8179], ["Nb", 0.1404, 0.7627, 0.7748], ["O", 0.9708, 0.2522, 0.6706], ["O", 0.8777, 0.871, 0.9862], ["Nb", 0.461, 0.6283, 0.8632], ["Nb", 0.7623, 0.6445, 0.5785], ["O", 0.0884, 0.6463, 0.392], ["O", 0.1127, 0.2261, 0.7706], ["O", 0.6908, 0.7459, 0.6882], ["O", 0.607, 0.301, 0.5427], ["O", 0.1273, 0.121, 0.9907], ["O", 0.7691, 0.1505, 0.6299], ["Nb", 0.0057, 0.1695, 0.5689], ["Nb", 0.8422, 0.0501, 0.8563], ["O", 0.0519, 0.6725, 0.8808], ["Nb", 0.6308, 0.8556, 0.8054], ["O", 0.7281, 0.0454, 0.9636], ["O", 0.2301, 0.773, 0.9309], ["O", 0.9033, 0.631, 0.5588], ["Nb", 0.0058, 0.8809, 0.6892], ["O", 0.9778, 0.2781, 0.9614], ["Nb", 0.9462, 0.7518, 0.4325], ["O", 0.2725, 0.2818, 0.4147], ["O", 0.88, 0.2123, 0.744], ["O", 0.846, 0.9281, 0.6627], ["O", 0.3781, 0.3735, 0.9879], ["O", 0.1243, 0.1133, 0.3881], ["O", 0.6592, 0.0425, 0.5749], ["O", 0.0943, 0.9493, 0.6521], ["O", 0.2855, 0.8127, 0.7966], ["O", 0.2375, 0.5226, 0.4469], ["O", 0.951, 0.7131, 0.672], ["O", 0.4634, 0.1755, 0.8998], ["O", 0.5634, 0.2411, 0.6207], ["Nb", 0.3328, 0.2082, 0.7131], ["O", 0.0183, 0.736, 0.809], ["O", 0.6182, 0.6308, 0.9917], ["O", 0.4367, 0.9974, 0.4171], ["O", 0.3577, 0.5451, 0.8271], ["O", 0.9751, 0.4147, 0.3991], ["Nb", 0.1444, 0.6328, 0.9252], ["O", 0.5383, 0.7189, 0.8249], ["Nb", 0.3788, 0.8753, 0.931], ["Nb", 0.2334, 0.4575, 0.8547], ["O", 0.021, 0.6903, 0.9601], ["O", 0.4443, 0.7647, 0.8917], ["O", 0.7555, 0.4952, 0.954], ["O", 0.6192, 0.1335, 0.3918], ["O", 0.7776, 0.7749, 0.418], ["O", 0.1263, 0.9648, 0.7774], ["Nb", 0.1586, 0.4244, 0.7624], ["O", 0.2701, 0.2947, 0.4901], ["O", 0.9697, 0.7999, 0.4764], ["O", 0.2115, 0.5279, 0.9636], ["O", 0.2772, 0.0751, 0.6815], ["O", 0.6348, 0.8635, 0.7533], ["O", 0.9649, 0.1648, 0.8799], ["O", 0.6982, 0.9945, 0.8297], ["Nb", 0.8033, 0.6308, 0.6734], ["O", 0.9143, 0.0081, 0.5896], ["O", 0.1981, 0.2806, 0.6853], ["O", 0.9911, 0.9084, 0.4074], ["O", 0.7736, 0.3018, 0.4169], ["O", 0.4715, 0.957, 0.8087], ["O", 0.0477, 0.0779, 0.5268], ["O", 0.6202, 0.6188, 0.3903], ["O", 0.4497, 0.7793, 0.9694], ["Nb", 0.0123, 0.0989, 0.7652], ["O", 0.9193, 0.0852, 0.8094], ["O", 0.5373, 0.9611, 0.9244], ["O", 0.0256, 0.4168, 0.7315], ["O", 0.9092, 0.5724, 0.4461], ["O", 0.4797, 0.2333, 0.6904], ["O", 0.3058, 0.3544, 0.746], ["O", 0.368, 0.8815, 0.4857], ["Nb", 0.8861, 0.4028, 0.4446], ["O", 0.2989, 0.5774, 0.8917], ["Nb", 0.6106, 0.1107, 0.9284], ["Nb", 0.3018, 0.9438, 0.4475], ["Nb", 0.7608, 0.5301, 0.9012], ["O", 0.674, 0.0849, 0.7169], ["O", 0.1074, 0.1633, 0.6124], ["Nb", 0.126, 0.2072, 0.4944], ["O", 0.093, 0.2908, 0.5428], ["O", 0.6291, 0.9881, 0.6571], ["O", 0.7378, 0.8071, 0.5952], ["O", 0.3487, 0.0923, 0.7531], ["O", 0.1837, 0.5982, 0.7609], ["O", 0.8479, 0.2449, 0.5681], ["O", 0.8681, 0.3879, 0.8995], ["Nb", 0.0114, 0.294, 0.9102], ["Nb", 0.7162, 0.9227, 0.7085], ["O", 0.1803, 0.2109, 0.9131], ["Nb", 0.1209, 0.1364, 0.6647], ["Nb", 0.3386, 0.4032, 0.4492], ["O", 0.7685, 0.5621, 0.6257], ["O", 0.2438, 0.8071, 0.4174], ["O", 0.7261, 0.1325, 0.8904], ["O", 0.8198, 0.5046, 0.706]]}, "definitions": "The barrier for holes is the channel's valence edge less the insulator's, and that for electrons is the insulator's conduction edge less the channel's. By our own rule, the glass's valence edge passes over one filled level for every 20 anions, which in oxides usually puts it 0.2 to 0.7 eV under the highest, and with nitrogen can put it further. Its conduction edge passes over up to as many empty levels that are spread over fewer than ten atoms.", "notes_on_the_results": {"why_null": "Most of this design's stacks have no gap, so charge can cross their interfaces and pin the line-up. The mean barriers are left null, as are those of each stack with no gap."}, "run_times": ["r²SCAN and HSE06 on the channel's crystal in our DFT code (8 atoms): 26 s on 16 vCPUs (Intel Xeon).", "melt, quench and vibrations of the glass with PET-MAD, 6 runs (98 atoms): 1,696 to 1,790 s each on 4 vCPUs (Intel Xeon).", "r²SCAN relaxation of the glass in our DFT code, 6 runs (98 atoms): 217 to 749 s each on 16 vCPUs (AMD EPYC, Intel Xeon).", "levels of the glass in our DFT code, once with HSE06 and twice with dielectric-dependent PBE0, 6 runs (98 atoms): 242 to 459 s each on 16 vCPUs (AMD EPYC).", "melt and quench of the insulator on the channel with PET-MAD, 10 runs (216 atoms): 587 to 1,181 s each on 16 vCPUs (AMD EPYC, Intel Xeon).", "r²SCAN relaxation of the stack in our DFT code, 10 runs (216 atoms): 174 to 783 s each on 16 vCPUs (AMD EPYC, Intel Xeon)."]}